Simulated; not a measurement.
{"reaction": "GeH3Et → GeH3 + Et", "what": "Loss of Et from ethylgermane as a radical, in the gas", "ligands": {"Et": "ethyl"}, "about": "Each species is calculated as one uncharged molecule in vacuum, in its lowest form found, whatever its form in a real solid, liquid or vapour. Molecules are chosen to fill series, and some have never been made.", "series": ["Loss of Et from MH3Et as a radical, in the gas", "Loss of X from GeH3X as a radical, in the gas", "Loss of Et from GeEtZ3 as a radical, in the gas", "Loss of Et from GeEtₙH₄₋ₙ as a radical, in the gas"], "method": {"program": "The DFT code, in Gaussian basis sets, with all electrons and scalar relativity (X2C).", "structures": "Shapes, conformers and spins were searched with the learned potential OrbMol-v2. The lowest few of each spin were then relaxed in PBE0-D3(BJ), which also gave the harmonic vibrations. That used x2c-TZVPPall on C and H, and the energies' basis on other atoms.", "energies": "Single points on those structures, each with a search for lower electronic states, in x2c-TZVPPall (quadruple zeta from K on) with added diffuse functions, and with no counterpoise correction. Open shells are unrestricted, and so is a singlet where that lowers it. Each species has the spin that is lowest in ωB97M-V, which is the main method. ωB97M(2) is a double hybrid.", "CCSD(T)": "On restricted Hartree–Fock orbitals, in x2c-TZVPPall, plus MP2's change on going to x2c-QZVPPall with added diffuse functions. Hf to Hg instead have cc-pwCVTZ-PP and cc-pwCVQZ-PP, with core potentials. The valence is correlated, with any shells just under it, and the rest is frozen. It isn't extrapolated to a complete basis.", "thermal_terms": "An ideal gas at 1 bar, of rigid rotors with PBE0-D3(BJ)'s unscaled harmonic vibrations. The entropy of modes under about 100 cm⁻¹ is damped by Grimme's formula. Only one conformer counts, so entropies and free energies of floppy molecules are rough. All the methods share these terms, and the spin–orbit shift.", "charges_and_bond_orders": "Intrinsic charges and spin populations come from the DFT code's own form of intrinsic atomic orbitals, and bond orders are Wiberg–Mayer indices in similar orbitals.", "spin_orbit_coupling": "Only degenerate radicals' first-order lowering is counted, from their PBE0 orbitals, or for a free atom from the DFT code's built-in PBE atom."}, "check_against_measurements": "On 36 measured main-group bond enthalpies (nearly all to H, halogens or alkyls, and none of them to Ga or In), ωB97M-V is off by a mean of 10 kJ/mol (3.1%), and passes the marks that were set beforehand. Its changes between like molecules are 18% off, and 40 of the 40 clear ones have the right sign. The other methods' mean errors are PBE0-D3(BJ) 4.7% on 39, r²SCAN-D4 5.4% on 39, ωB97M(2) 3.3%, CCSD(T) 3.3% on 38. Cases that the two ωB97M functionals were probably fitted to don't count for those.", "check_of_the_search": "Of 139 random reactions that were searched again, with 2.5 times the effort and other random starts, 0 of 263 species and 2 of 32 saddles came out over 4 kJ/mol lower. The largest fall in a barrier was 41 kJ/mol (13%). The reaction enthalpies moved by a mean of 0.1 kJ/mol (0.04%). That leaves out 1 whose repeat hadn't ended.", "products_less_reactants": {"enthalpy_at_298_K_kJ_per_mol": {"ωB97M-V": 308.0, "PBE0-D3(BJ)": 300.5, "r²SCAN-D4": 283.3, "ωB97M(2)": 317.4, "CCSD(T)": 313.9}, "agreement": "The 5 values agree on its sign. They span 34 kJ/mol, or 11% of ωB97M-V's.", "its_parts_kJ_per_mol": {"ωB97M-V electronic energy": 325.4, "spin–orbit shift": 0.0, "PBE0-D3(BJ) zero-point energy": -23.6, "heating to 298 K": 6.2}, "PBE0-D3(BJ)_entropy_at_298_K_J_per_mol_K": 174, "ωB97M-V_Gibbs_energy_at_1_bar_kJ_per_mol": {"298 K": 256, "500 K": 221, "700 K": 186}, "D3(BJ)_dispersion's_part_of_PBE0's_value_kJ_per_mol": 7.1}, "the_broken_bond_in_PBE0-D3(BJ)": {"ligand": "Et", "distances_Å": {"Ge–C": 1.953}, "bond_order": 0.94, "relaxed_force_constant_N_per_m": 254, "ligand's_intrinsic_charge_e": -0.2, "ligand's_Bader_charge_e": -0.33, "electronic_energy_to_part_the_unrelaxed_fragments_kJ_per_mol": 351, "their_relaxation_afterwards_kJ_per_mol": {"the rest": -1, "the ligand": -32}}, "ceilings_on_the_rate": {"method": "A rough ceiling, as no path was searched: the equilibrium constant, times the rate at which the two products would rejoin if every collision of hard spheres 5 Å across did so, and at most kT/h. A barrier to rejoining, a change of spin or the need to line up makes the real rate lower, perhaps by powers of ten. It's the forward rate alone, in the high-pressure limit, so a small molecule at a reactor's pressure can be far slower, and a surface far faster. The rates aren't checked against measurements, and an error of 10 kJ/mol changes one 8-fold at 300 °C. The methods share their entropies, whose error can be tenfold too, and isn't in the spread.", "200 °C": {"log10_of_the_rate_per_s": {"ωB97M-V": -14.9, "PBE0-D3(BJ)": -14.1, "r²SCAN-D4": -12.2, "ωB97M(2)": -16.0, "CCSD(T)": -15.6}, "spread_across_methods_in_powers_of_ten": 3.8, "in_ωB97M-V": {"set_by": "the products' parting", "ΔH_kJ_per_mol": 308, "log10_of_the_prefactor_of_exp(−ΔH/RT)_per_s": 19.1}}, "300 °C": {"log10_of_the_rate_per_s": {"ωB97M-V": -9.0, "PBE0-D3(BJ)": -8.4, "r²SCAN-D4": -6.8, "ωB97M(2)": -9.9, "CCSD(T)": -9.6}, "spread_across_methods_in_powers_of_ten": 3.1, "in_ωB97M-V": {"set_by": "the products' parting", "ΔH_kJ_per_mol": 308, "log10_of_the_prefactor_of_exp(−ΔH/RT)_per_s": 19.0}}, "400 °C": {"log10_of_the_rate_per_s": {"ωB97M-V": -4.9, "PBE0-D3(BJ)": -4.3, "r²SCAN-D4": -3.0, "ωB97M(2)": -5.6, "CCSD(T)": -5.4}, "spread_across_methods_in_powers_of_ten": 2.6, "in_ωB97M-V": {"set_by": "the products' parting", "ΔH_kJ_per_mol": 308, "log10_of_the_prefactor_of_exp(−ΔH/RT)_per_s": 18.9}}}, "species": [{"species": "GeH3Et", "name": "ethylgermane", "formula": "C2H8Ge", "spin": "singlet", "starts_relaxed": {"by the learned potential": 16, "by DFT, until clearly higher": 2}, "in_PBE0-D3(BJ)": {"bonds_to_the_centre": [{"ligand": "H", "count": 3, "distances_Å": {"Ge–H": 1.532}, "bond_order": 0.96, "relaxed_force_constant_N_per_m": 264, "ligand's_intrinsic_charge_e": -0.1}, {"ligand": "Et", "count": 1, "distances_Å": {"Ge–C": 1.953}, "bond_order": 0.94, "relaxed_force_constant_N_per_m": 254, "ligand's_intrinsic_charge_e": -0.2}], "angles_degrees": {"C–Ge–H": [110, 111], "H–Ge–H": [108, 109]}, "centre's_charge_e": {"intrinsic": 0.49, "Bader": 1.41}, "dipole_moment_D": 0.87, "highest_filled_level_eV": -8.27, "orbital_gap_eV": 8.06, "zero_point_energy_kJ_per_mol": 232.0, "entropy_at_298_K_J_per_mol_K": 311, "strongest_harmonic_infrared_bands_[cm⁻¹,km/mol]": [[741, 36], [836, 152], [891, 59], [2132, 224], [2140, 151]], "atoms_Å": "Ge 0.000 0.000 0.000; H 1.159 0.868 0.500; H -0.510 0.594 -1.317; H 0.529 -1.410 -0.271; C -1.989 1.360 1.619; C -1.435 -0.026 1.324; H -1.215 2.025 2.008; H -2.398 1.826 0.720; H -2.791 1.321 2.361; H -2.219 -0.688 0.949; H -1.042 -0.490 2.232"}}, {"species": "GeH3", "name": "germanium trihydride", "formula": "H3Ge", "spin": "doublet", "⟨S²⟩_in_ωB97M-V": 0.751, "starts_relaxed": {"by the learned potential": 16, "by DFT, until clearly higher": 3}, "in_PBE0-D3(BJ)": {"bonds_to_the_centre": [{"ligand": "H", "count": 3, "distances_Å": {"Ge–H": 1.531}, "bond_order": 0.98, "relaxed_force_constant_N_per_m": 261, "ligand's_intrinsic_charge_e": -0.07}], "angles_degrees": {"H–Ge–H": [111]}, "centre's_charge_e": {"intrinsic": 0.21, "Bader": 0.98}, "centre's_intrinsic_spin_population": 0.97, "dipole_moment_D": 0.02, "highest_filled_level_eV": -6.28, "orbital_gap_eV": 3.5, "zero_point_energy_kJ_per_mol": 52.6, "entropy_at_298_K_J_per_mol_K": 230, "strongest_harmonic_infrared_bands_[cm⁻¹,km/mol]": [[697, 41], [858, 100], [2096, 14], [2142, 283]], "atoms_Å": "Ge 0.000 0.000 0.000; H -1.111 -0.764 -0.724; H 1.319 -0.076 -0.774; H -0.406 1.453 0.260"}}, {"species": "Et", "name": "ethyl radical", "formula": "C2H5", "smiles": "[CH2]C", "spin": "doublet", "⟨S²⟩_in_ωB97M-V": 0.753}], "run_times": ["search over shapes, conformers and spins, with the learned potential OrbMol-v2, 3 runs (4 to 11 atoms): 13 to 30 s each on 4 vCPUs (AMD EPYC, Intel Xeon).", "PBE0-D3(BJ) relaxations and vibrations, in the DFT code, 3 runs (4 to 11 atoms): 20 to 99 s each on 4 vCPUs (AMD EPYC).", "single points in four functionals, with PBE0's charges and bond orders, in the DFT code, 3 runs (4 to 11 atoms): 13 to 71 s each on 4 vCPUs (AMD EPYC).", "CCSD(T) in a triple-zeta basis, and MP2 in a quadruple-zeta one, in the DFT code (11 atoms): 32 s on 8 vCPUs (AMD EPYC).", "CCSD(T) in a triple-zeta basis, and MP2 in a quadruple-zeta one, in the DFT code, 2 runs (4 to 7 atoms): 5 to 9 s each on 4 vCPUs (AMD EPYC).", "PBE0-D3(BJ) single points of the two unrelaxed fragments, in the DFT code (4 atoms): 5 s on 4 vCPUs (AMD EPYC)."]}